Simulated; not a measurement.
{"material": "amorphous Er₀.₇Hf₀.₃O₁.₆₅ on 3C-SiC", "family": "amorphous insulators on silicon, germanium and other cubic channels", "design": {"channel": "3C-SiC", "host": "Er", "guest": "Hf", "share": 0.3, "nitrogen": 0}, "what": "one periodic stack of amorphous Er₀.₇Hf₀.₃O₁.₆₅ and 3C-SiC(001), with two interfaces", "formula": "Er20Hf9C60O68Si70", "method": "A stack is periodic, with two abrupt interfaces on 3C-SiC(001), and has no native oxide, interlayer, hydrogen or fixed charge. Both of the channel's faces end in Si. The insulator has just enough extra anions to take the electrons of the faces' cut bonds. The insulator was melted and quenched between the faces by the learned potential PET-MAD, with every mass set to 25 u, under restraints that keep the channel whole, its back bonds free of anions, the anions apart and the film unpolarised. Then r²SCAN relaxed it for up to about eight steps at one k-point, with the channel's inner planes held, and lined up the two sides by the potentials at their atoms. The insulator's edges are medians over 6 cells of the glass alone, which PET-MAD quenched and r²SCAN relaxed. They are from PBE0 with 1/ε∞ of exact exchange, in one snapshot of PET-MAD's zero-point and 300 K vibrations. The channel's edges are HSE06's at r²SCAN's lattice, with the valence edge raised as spin–orbit coupling raises r²SCAN's. The code is our DFT code, but for the channel's lattice and spin–orbit shift and the glass's ε∞, which are VASP's.", "check_against_measurements": {"summary": "This method failed its check, against internal photoemission from one group on 12 channels and photoemission from seven groups on silicon. Between channels, a change in the insulator's conduction edge over the channel's valence edge was 0.68 eV off (root mean square), where 0.5 was allowed and predicting no change gives 0.70. A change of insulator was 0.69 eV off for electrons, against 0.64, and 0.87 for holes, against 0.92. Without silica, both were about twice as far off as predicting no change. Against internal photoemission, the conduction edges of insulators other than silica lay 0.5 eV too low on silicon, on average, and 0.5 eV too high on germanium. Barriers for holes were 0.7 eV too high on average, and Al₂O₃'s and HfO₂'s on silicon 0.9 to 2.3 eV too high. Nine of the alloy channels weren't compared, SiGe among them. The channel's gap, which the barrier for electrons subtracts, is unchecked, as are the density, the permittivity and the bonds.", "properties": {}}, "known_limit": "Where our DFT code holds a lanthanide's 4f shell in the core, it uses pslibrary's PAW files with an added f projector. That projector was set by agreement with VASP, so a repeat in VASP isn't wholly independent.", "caveats": ["The potential feels no long-range field, and it sets where the ions near the interface end up, and so the interface's dipole. Melting eight pairs again in r²SCAN moved their mean barriers by up to 0.7 eV, and the standard errors leave that out.", "A stack has a gap if r²SCAN gives it over 0.3 eV at its one k-point. The others are averaged in, and the mean is unsound if they are the majority.", "The learned potential treated Er as Y. DFT has Er with its 4f shell in the core, so the edges leave out any 4f levels.", "By our own rule, a cell is partly crystallised if its cations' strongest Bragg peak is over half a perfect crystal's. Glassy ones have 0.15 to 0.4 of it, and some lie between.", "The hybrid's gaps of these glasses can miss those of real films by about 2 eV either way. Silica's is 9.9 eV against a measured 8.9 (Afanas'ev and Stesmans, 2000)."], "this_stack": {"electron_barrier_ev": 2.299, "hole_barrier_ev": 1.501, "r2scan_gap_at_one_k_point_ev": 2.494}, "mean_of_all_stacks": {"electron_barrier_ev": 2.883, "hole_barrier_ev": 0.918, "percent_with_a_gap": 100.0}, "partly_crystallised": false, "strongest_bragg_peak_of_the_cations": 0.334, "mean_atom_of_the_channel_faces": {"bonds_to_insulator_anions": 2.05, "bonds_to_insulator_cations": 0.0, "bonds_along_the_face": 0.0, "share_with_under_four_bonds": 0.0}, "largest_force_left_ev_angstrom": 0.048, "quench_ps": 13.8, "structure_from_learned_potential": {"lattice_angstrom": [[8.708, 4.354, 0.0], [-4.354, 8.708, 0.0], [0.0, 0.0, 29.768]], "sites_fractional": [["Si", 0.9812, 0.0042, 0.4427], ["Si", 0.3304, 0.0872, 0.4518], ["Si", 0.2271, 0.3942, 0.4444], ["Si", 0.5157, 0.5038, 0.4329], ["Si", 0.43, 0.7953, 0.4441], ["Si", 0.7073, 0.9041, 0.4323], ["Si", 0.6052, 0.2023, 0.433], ["Si", 0.8785, 0.2983, 0.4357], ["Si", 0.7894, 0.5959, 0.4341], ["Si", 0.0684, 0.6967, 0.4465], ["C", 0.2547, 0.2395, 0.4088], ["C", 0.3544, 0.9432, 0.4086], ["C", 0.4573, 0.6548, 0.4016], ["C", 0.5528, 0.351, 0.3988], ["C", 0.6514, 0.0516, 0.3985], ["C", 0.7484, 0.7493, 0.3994], ["C", 0.8436, 0.449, 0.3993], ["C", 0.9454, 0.1499, 0.4025], ["C", 0.0462, 0.851, 0.4068], ["C", 0.1497, 0.5481, 0.4094], ["Si", 0.1018, 0.1981, 0.3684], ["Si", 0.2002, 0.8988, 0.3695], ["Si", 0.2986, 0.6023, 0.3678], ["Si", 0.3977, 0.2971, 0.3662], ["Si", 0.4971, 0.9983, 0.3658], ["Si", 0.6006, 0.7016, 0.3634], ["Si", 0.6997, 0.3999, 0.3626], ["Si", 0.8019, 0.1005, 0.3637], ["Si", 0.9029, 0.8005, 0.3655], ["Si", 0.0019, 0.4986, 0.3671], ["C", 0.15, 0.05, 0.3291], ["C", 0.45, 0.15, 0.3291], ["C", 0.35, 0.45, 0.3291], ["C", 0.65, 0.55, 0.3291], ["C", 0.55, 0.85, 0.3291], ["C", 0.85, 0.95, 0.3291], ["C", 0.75, 0.25, 0.3291], ["C", 0.05, 0.35, 0.3291], ["C", 0.95, 0.65, 0.3291], ["C", 0.25, 0.75, 0.3291], ["Si", 0.0, 0.0, 0.2925], ["Si", 0.3, 0.1, 0.2925], ["Si", 0.2, 0.4, 0.2925], ["Si", 0.5, 0.5, 0.2925], ["Si", 0.4, 0.8, 0.2925], ["Si", 0.7, 0.9, 0.2925], ["Si", 0.6, 0.2, 0.2925], ["Si", 0.9, 0.3, 0.2925], ["Si", 0.8, 0.6, 0.2925], ["Si", 0.1, 0.7, 0.2925], ["C", 0.25, 0.25, 0.256], ["C", 0.35, 0.95, 0.256], ["C", 0.45, 0.65, 0.256], ["C", 0.55, 0.35, 0.256], ["C", 0.65, 0.05, 0.256], ["C", 0.75, 0.75, 0.256], ["C", 0.85, 0.45, 0.256], ["C", 0.95, 0.15, 0.256], ["C", 0.05, 0.85, 0.256], ["C", 0.15, 0.55, 0.256], ["Si", 0.1, 0.2, 0.2194], ["Si", 0.2, 0.9, 0.2194], ["Si", 0.3, 0.6, 0.2194], ["Si", 0.4, 0.3, 0.2194], ["Si", 0.5, 1.0, 0.2194], ["Si", 0.6, 0.7, 0.2194], ["Si", 0.7, 0.4, 0.2194], ["Si", 0.8, 0.1, 0.2194], ["Si", 0.9, 0.8, 0.2194], ["Si", 1.0, 0.5, 0.2194], ["C", 0.15, 0.05, 0.1828], ["C", 0.45, 0.15, 0.1828], ["C", 0.35, 0.45, 0.1828], ["C", 0.65, 0.55, 0.1828], ["C", 0.55, 0.85, 0.1828], ["C", 0.85, 0.95, 0.1828], ["C", 0.75, 0.25, 0.1828], ["C", 0.05, 0.35, 0.1828], ["C", 0.95, 0.65, 0.1828], ["C", 0.25, 0.75, 0.1828], ["Si", 0.0, 0.0, 0.1463], ["Si", 0.3, 0.1, 0.1463], ["Si", 0.2, 0.4, 0.1463], ["Si", 0.5, 0.5, 0.1463], ["Si", 0.4, 0.8, 0.1463], ["Si", 0.7, 0.9, 0.1463], ["Si", 0.6, 0.2, 0.1463], ["Si", 0.9, 0.3, 0.1463], ["Si", 0.8, 0.6, 0.1463], ["Si", 0.1, 0.7, 0.1463], ["C", 0.25, 0.25, 0.1097], ["C", 0.35, 0.95, 0.1097], ["C", 0.45, 0.65, 0.1097], ["C", 0.55, 0.35, 0.1097], ["C", 0.65, 0.05, 0.1097], ["C", 0.75, 0.75, 0.1097], ["C", 0.85, 0.45, 0.1097], ["C", 0.95, 0.15, 0.1097], ["C", 0.05, 0.85, 0.1097], ["C", 0.15, 0.55, 0.1097], ["Si", 0.0983, 0.2011, 0.0699], ["Si", 0.2001, 0.904, 0.0744], ["Si", 0.2989, 0.5987, 0.075], ["Si", 0.3985, 0.2975, 0.07], ["Si", 0.4993, 0.0031, 0.0729], ["Si", 0.599, 0.7008, 0.0765], ["Si", 0.697, 0.3971, 0.072], ["Si", 0.8016, 0.1026, 0.071], ["Si", 0.9003, 0.803, 0.0759], ["Si", 0.9979, 0.4985, 0.074], ["C", 0.1525, 0.0479, 0.0337], ["C", 0.4481, 0.1465, 0.0298], ["C", 0.3417, 0.4517, 0.0351], ["C", 0.6434, 0.5538, 0.0399], ["C", 0.553, 0.8484, 0.0407], ["C", 0.856, 0.9472, 0.0372], ["C", 0.7456, 0.2509, 0.0291], ["C", 0.0396, 0.3554, 0.0319], ["C", 0.9476, 0.6533, 0.0411], ["C", 0.2511, 0.7511, 0.0413], ["Si", 0.0076, 0.9784, 0.9987], ["Si", 0.3016, 0.0715, 0.9923], ["Si", 0.1832, 0.4281, 0.9973], ["Si", 0.4899, 0.5204, 0.0033], ["Si", 0.4023, 0.7972, 0.0072], ["Si", 0.7046, 0.8872, 0.0056], ["Si", 0.6044, 0.1674, 0.991], ["Si", 0.8814, 0.3348, 0.9915], ["Si", 0.794, 0.6148, 0.0085], ["Si", 0.0993, 0.705, 0.0078], ["Hf", 0.034, 0.282, 0.7027], ["Hf", 0.7885, 0.5101, 0.673], ["O", 0.7215, 0.2033, 0.7867], ["O", 0.1646, 0.4041, 0.7458], ["O", 0.6521, 0.5463, 0.4642], ["O", 0.9878, 0.4335, 0.6589], ["O", 0.7464, 0.9332, 0.6571], ["O", 0.1886, 0.3544, 0.9496], ["O", 0.2261, 0.7084, 0.5808], ["O", 0.4242, 0.5422, 0.8809], ["Er", 0.1427, 0.9179, 0.5479], ["Hf", 0.2085, 0.897, 0.7807], ["O", 0.4516, 0.6666, 0.9777], ["O", 0.5957, 0.7067, 0.7732], ["O", 0.0213, 0.8963, 0.8076], ["Hf", 0.0393, 0.291, 0.5348], ["O", 0.3835, 0.8619, 0.8222], ["Er", 0.5105, 0.9212, 0.5398], ["O", 0.8347, 0.9465, 0.464], ["O", 0.8416, 0.3144, 0.5531], ["O", 0.7036, 0.4109, 0.8641], ["O", 0.2091, 0.3572, 0.4978], ["O", 0.6079, 0.4382, 0.7147], ["Er", 0.4213, 0.697, 0.62], ["O", 0.4452, 0.4741, 0.7906], ["Er", 0.6375, 0.5617, 0.9098], ["O", 0.8965, 0.2887, 0.939], ["O", 0.2482, 0.6794, 0.7763], ["O", 0.1321, 0.7341, 0.4948], ["O", 0.1663, 0.9044, 0.7149], ["O", 0.9409, 0.1592, 0.8591], ["Er", 0.6804, 0.4732, 0.5692], ["O", 0.4148, 0.7775, 0.6902], ["Er", 0.5183, 0.0443, 0.8018], ["O", 0.0477, 0.1235, 0.5737], ["Er", 0.3409, 0.0167, 0.6734], ["O", 0.6533, 0.6697, 0.6567], ["O", 0.8265, 0.4912, 0.9742], ["O", 0.5768, 0.8681, 0.4642], ["O", 0.313, 0.0166, 0.5019], ["O", 0.2884, 0.5327, 0.6593], ["Er", 0.0269, 0.5895, 0.7528], ["O", 0.724, 0.9758, 0.8382], ["O", 0.8405, 0.5959, 0.6015], ["O", 0.9165, 0.6418, 0.465], ["O", 0.0623, 0.0569, 0.486], ["Er", 0.8343, 0.1409, 0.6009], ["O", 0.6657, 0.0154, 0.975], ["Hf", 0.7573, 0.7796, 0.8105], ["O", 0.0524, 0.8307, 0.977], ["O", 0.7118, 0.978, 0.5683], ["O", 0.5758, 0.2066, 0.9386], ["O", 0.7098, 0.357, 0.6328], ["Er", 0.9511, 0.9402, 0.6951], ["Er", 0.3884, 0.5681, 0.7235], ["Er", 0.6372, 0.2184, 0.6925], ["O", 0.9807, 0.3536, 0.4722], ["O", 0.3923, 0.7399, 0.4935], ["O", 0.1439, 0.579, 0.9772], ["O", 0.0079, 0.1298, 0.7505], ["Hf", 0.8892, 0.0698, 0.7998], ["Er", 0.7173, 0.1992, 0.8808], ["O", 0.4832, 0.2111, 0.8473], ["O", 0.9889, 0.0634, 0.9542], ["O", 0.5967, 0.7273, 0.5695], ["O", 0.3814, 0.4649, 0.4616], ["Er", 0.2837, 0.5627, 0.528], ["O", 0.8675, 0.6119, 0.804], ["Er", 0.2861, 0.2979, 0.8], ["Er", 0.3891, 0.3158, 0.9074], ["O", 0.1341, 0.4297, 0.5756], ["Er", 0.0615, 0.6169, 0.6217], ["O", 0.5274, 0.0356, 0.7243], ["O", 0.9743, 0.8462, 0.6054], ["O", 0.8008, 0.907, 0.7547], ["O", 0.744, 0.7455, 0.9764], ["Er", 0.3071, 0.3422, 0.6229], ["Er", 0.6239, 0.8333, 0.7091], ["O", 0.7379, 0.2484, 0.4623], ["O", 0.2986, 0.0868, 0.7795], ["Hf", 0.7656, 0.8013, 0.6054], ["O", 0.934, 0.6878, 0.6927], ["O", 0.6242, 0.7138, 0.858], ["O", 0.4444, 0.4793, 0.5773], ["O", 0.1992, 0.2868, 0.8647], ["O", 0.3606, 0.9224, 0.9757], ["O", 0.5278, 0.4317, 0.9607], ["O", 0.375, 0.9286, 0.6012], ["Hf", 0.4387, 0.6595, 0.8263], ["Hf", 0.0733, 0.2042, 0.9123], ["O", 0.8752, 0.1598, 0.6748], ["O", 0.8705, 0.4251, 0.7344], ["O", 0.2653, 0.1274, 0.9424], ["O", 0.1831, 0.1913, 0.6678], ["O", 0.4598, 0.201, 0.6508], ["Er", 0.6991, 0.4316, 0.787], ["O", 0.4802, 0.1604, 0.4659]]}, "structure_after_r2scan": {"lattice_angstrom": [[8.708, 4.354, 0.0], [-4.354, 8.708, 0.0], [0.0, 0.0, 29.768]], "sites_fractional": [["Si", 0.9961, 0.0011, 0.4357], ["Si", 0.3082, 0.078, 0.4549], ["Si", 0.2297, 0.4034, 0.4437], ["Si", 0.519, 0.5031, 0.4332], ["Si", 0.437, 0.7974, 0.4447], ["Si", 0.7173, 0.9078, 0.4336], ["Si", 0.5955, 0.1998, 0.4335], ["Si", 0.8746, 0.2907, 0.437], ["Si", 0.7936, 0.5959, 0.4344], ["Si", 0.0738, 0.6967, 0.4449], ["C", 0.2515, 0.2457, 0.4086], ["C", 0.3536, 0.9411, 0.4095], ["C", 0.4599, 0.6549, 0.4022], ["C", 0.5525, 0.3509, 0.3987], ["C", 0.6525, 0.0509, 0.3991], ["C", 0.7521, 0.7505, 0.4001], ["C", 0.8466, 0.4461, 0.4006], ["C", 0.9455, 0.1501, 0.4009], ["C", 0.0481, 0.8454, 0.4036], ["C", 0.1527, 0.551, 0.4084], ["Si", 0.1027, 0.2018, 0.3682], ["Si", 0.2031, 0.897, 0.3689], ["Si", 0.301, 0.6031, 0.3678], ["Si", 0.396, 0.2979, 0.3668], ["Si", 0.4971, 0.9976, 0.367], ["Si", 0.6025, 0.7026, 0.3641], ["Si", 0.7006, 0.3992, 0.3633], ["Si", 0.8005, 0.1007, 0.3636], ["Si", 0.9029, 0.7992, 0.3648], ["Si", 0.003, 0.4982, 0.3673], ["C", 0.15, 0.05, 0.3291], ["C", 0.45, 0.15, 0.3291], ["C", 0.35, 0.45, 0.3291], ["C", 0.65, 0.55, 0.3291], ["C", 0.55, 0.85, 0.3291], ["C", 0.85, 0.95, 0.3291], ["C", 0.75, 0.25, 0.3291], ["C", 0.05, 0.35, 0.3291], ["C", 0.95, 0.65, 0.3291], ["C", 0.25, 0.75, 0.3291], ["Si", 0.0, 0.0, 0.2925], ["Si", 0.3, 0.1, 0.2925], ["Si", 0.2, 0.4, 0.2925], ["Si", 0.5, 0.5, 0.2925], ["Si", 0.4, 0.8, 0.2925], ["Si", 0.7, 0.9, 0.2925], ["Si", 0.6, 0.2, 0.2925], ["Si", 0.9, 0.3, 0.2925], ["Si", 0.8, 0.6, 0.2925], ["Si", 0.1, 0.7, 0.2925], ["C", 0.25, 0.25, 0.256], ["C", 0.35, 0.95, 0.256], ["C", 0.45, 0.65, 0.256], ["C", 0.55, 0.35, 0.256], ["C", 0.65, 0.05, 0.256], ["C", 0.75, 0.75, 0.256], ["C", 0.85, 0.45, 0.256], ["C", 0.95, 0.15, 0.256], ["C", 0.05, 0.85, 0.256], ["C", 0.15, 0.55, 0.256], ["Si", 0.1, 0.2, 0.2194], ["Si", 0.2, 0.9, 0.2194], ["Si", 0.3, 0.6, 0.2194], ["Si", 0.4, 0.3, 0.2194], ["Si", 0.5, 1.0, 0.2194], ["Si", 0.6, 0.7, 0.2194], ["Si", 0.7, 0.4, 0.2194], ["Si", 0.8, 0.1, 0.2194], ["Si", 0.9, 0.8, 0.2194], ["Si", 1.0, 0.5, 0.2194], ["C", 0.15, 0.05, 0.1828], ["C", 0.45, 0.15, 0.1828], ["C", 0.35, 0.45, 0.1828], ["C", 0.65, 0.55, 0.1828], ["C", 0.55, 0.85, 0.1828], ["C", 0.85, 0.95, 0.1828], ["C", 0.75, 0.25, 0.1828], ["C", 0.05, 0.35, 0.1828], ["C", 0.95, 0.65, 0.1828], ["C", 0.25, 0.75, 0.1828], ["Si", 0.0, 0.0, 0.1463], ["Si", 0.3, 0.1, 0.1463], ["Si", 0.2, 0.4, 0.1463], ["Si", 0.5, 0.5, 0.1463], ["Si", 0.4, 0.8, 0.1463], ["Si", 0.7, 0.9, 0.1463], ["Si", 0.6, 0.2, 0.1463], ["Si", 0.9, 0.3, 0.1463], ["Si", 0.8, 0.6, 0.1463], ["Si", 0.1, 0.7, 0.1463], ["C", 0.25, 0.25, 0.1097], ["C", 0.35, 0.95, 0.1097], ["C", 0.45, 0.65, 0.1097], ["C", 0.55, 0.35, 0.1097], ["C", 0.65, 0.05, 0.1097], ["C", 0.75, 0.75, 0.1097], ["C", 0.85, 0.45, 0.1097], ["C", 0.95, 0.15, 0.1097], ["C", 0.05, 0.85, 0.1097], ["C", 0.15, 0.55, 0.1097], ["Si", 0.0988, 0.2012, 0.0697], ["Si", 0.2003, 0.904, 0.074], ["Si", 0.2989, 0.5991, 0.0746], ["Si", 0.3992, 0.2978, 0.0698], ["Si", 0.5, 0.003, 0.0725], ["Si", 0.5988, 0.7004, 0.076], ["Si", 0.6974, 0.3974, 0.0716], ["Si", 0.8018, 0.1024, 0.0706], ["Si", 0.9005, 0.8032, 0.0753], ["Si", 0.998, 0.4989, 0.0736], ["C", 0.1533, 0.0486, 0.0333], ["C", 0.4505, 0.1477, 0.0293], ["C", 0.3429, 0.4522, 0.0348], ["C", 0.6434, 0.5537, 0.0392], ["C", 0.5527, 0.8479, 0.0402], ["C", 0.856, 0.9474, 0.0363], ["C", 0.7474, 0.251, 0.0288], ["C", 0.0414, 0.3557, 0.0315], ["C", 0.947, 0.6533, 0.0407], ["C", 0.2505, 0.751, 0.0409], ["Si", 0.0092, 0.9795, 0.9976], ["Si", 0.305, 0.0727, 0.9923], ["Si", 0.1853, 0.429, 0.9969], ["Si", 0.49, 0.5205, 0.0023], ["Si", 0.4014, 0.7976, 0.0068], ["Si", 0.7038, 0.8873, 0.0049], ["Si", 0.6081, 0.169, 0.99], ["Si", 0.8836, 0.335, 0.9913], ["Si", 0.794, 0.6144, 0.0074], ["Si", 0.0986, 0.7051, 0.0072], ["Hf", 0.0503, 0.2955, 0.702], ["Hf", 0.8081, 0.5335, 0.6757], ["O", 0.7376, 0.2208, 0.7915], ["O", 0.1689, 0.4087, 0.7497], ["O", 0.6558, 0.5476, 0.4639], ["O", 0.0101, 0.4578, 0.6618], ["O", 0.7748, 0.9458, 0.6555], ["O", 0.1965, 0.3579, 0.9487], ["O", 0.2436, 0.729, 0.5807], ["O", 0.4265, 0.5505, 0.8796], ["Er", 0.155, 0.9136, 0.5424], ["Hf", 0.236, 0.9172, 0.7772], ["O", 0.4509, 0.6674, 0.977], ["O", 0.606, 0.7202, 0.7682], ["O", 0.054, 0.9233, 0.8053], ["Hf", 0.0413, 0.3205, 0.54], ["O", 0.4108, 0.8813, 0.8174], ["Er", 0.5228, 0.9214, 0.5405], ["O", 0.8542, 0.9525, 0.4629], ["O", 0.8489, 0.3178, 0.5621], ["O", 0.714, 0.4288, 0.8652], ["O", 0.1906, 0.3996, 0.4971], ["O", 0.6221, 0.4525, 0.7176], ["Er", 0.4375, 0.7161, 0.622], ["O", 0.4613, 0.4902, 0.7904], ["Er", 0.6322, 0.5728, 0.9097], ["O", 0.9037, 0.2888, 0.939], ["O", 0.2661, 0.6943, 0.7745], ["O", 0.1413, 0.7385, 0.4925], ["O", 0.1874, 0.9319, 0.7118], ["O", 0.9491, 0.1708, 0.8596], ["Er", 0.6908, 0.4839, 0.5738], ["O", 0.4365, 0.8017, 0.6912], ["Er", 0.5381, 0.0675, 0.7999], ["O", 0.0671, 0.1311, 0.5615], ["Er", 0.3657, 0.038, 0.673], ["O", 0.6703, 0.6895, 0.6587], ["O", 0.8262, 0.49, 0.9735], ["O", 0.5864, 0.8704, 0.4653], ["O", 0.3314, 0.0115, 0.5081], ["O", 0.3155, 0.5547, 0.6622], ["Er", 0.0471, 0.5992, 0.7526], ["O", 0.7364, 0.983, 0.8358], ["O", 0.8616, 0.6105, 0.6022], ["O", 0.9239, 0.6388, 0.4648], ["O", 0.126, 0.042, 0.4675], ["Er", 0.8701, 0.1149, 0.5979], ["O", 0.6634, 0.0148, 0.9742], ["Hf", 0.7598, 0.7872, 0.8084], ["O", 0.0516, 0.8304, 0.9764], ["O", 0.7245, 0.9791, 0.5659], ["O", 0.5882, 0.2123, 0.9374], ["O", 0.7169, 0.3936, 0.6371], ["Er", 0.9679, 0.9598, 0.6986], ["Er", 0.4282, 0.5946, 0.7238], ["Er", 0.6569, 0.2433, 0.6893], ["O", 0.9732, 0.3207, 0.4772], ["O", 0.4035, 0.7414, 0.4946], ["O", 0.1427, 0.5787, 0.9767], ["O", 0.0058, 0.1413, 0.7473], ["Hf", 0.9043, 0.0792, 0.8011], ["Er", 0.73, 0.2192, 0.8798], ["O", 0.4975, 0.2275, 0.8469], ["O", 0.9984, 0.0636, 0.9524], ["O", 0.6107, 0.7282, 0.5709], ["O", 0.3865, 0.4636, 0.463], ["Er", 0.3003, 0.5725, 0.5296], ["O", 0.8803, 0.6279, 0.801], ["Er", 0.305, 0.3147, 0.8012], ["Er", 0.3973, 0.3149, 0.908], ["O", 0.1538, 0.4521, 0.5803], ["Er", 0.0793, 0.6357, 0.6233], ["O", 0.5534, 0.0601, 0.7223], ["O", 0.9842, 0.8706, 0.5979], ["O", 0.8179, 0.9172, 0.7542], ["O", 0.7433, 0.7455, 0.9753], ["Er", 0.3272, 0.3666, 0.6259], ["Er", 0.6434, 0.8604, 0.7077], ["O", 0.7299, 0.2452, 0.462], ["O", 0.3234, 0.1104, 0.7761], ["Hf", 0.7792, 0.8089, 0.6047], ["O", 0.9618, 0.7089, 0.6927], ["O", 0.6299, 0.7165, 0.8556], ["O", 0.4575, 0.4908, 0.5779], ["O", 0.2134, 0.2848, 0.864], ["O", 0.3592, 0.9223, 0.9751], ["O", 0.5245, 0.436, 0.9583], ["O", 0.4165, 0.9377, 0.6065], ["Hf", 0.4426, 0.6708, 0.8257], ["Hf", 0.0834, 0.2086, 0.9126], ["O", 0.896, 0.1758, 0.6689], ["O", 0.8831, 0.4404, 0.7348], ["O", 0.2769, 0.1327, 0.9422], ["O", 0.2033, 0.2133, 0.6667], ["O", 0.4793, 0.2231, 0.6501], ["Er", 0.7149, 0.4445, 0.788], ["O", 0.4652, 0.1599, 0.4637]]}, "definitions": "The barrier for holes is the channel's valence edge less the insulator's, and that for electrons is the insulator's conduction edge less the channel's. By our own rule, the glass's valence edge passes over one filled level for every 20 anions, which in oxides usually puts it 0.2 to 0.7 eV under the highest, and with nitrogen can put it further. Its conduction edge passes over up to as many empty levels that are spread over fewer than ten atoms.", "run_times": ["r²SCAN and HSE06 on the channel's crystal in our DFT code (8 atoms): 9 s on 16 vCPUs (AMD EPYC).", "melt, quench and vibrations of the glass with PET-MAD, 6 runs (98 atoms): 1,581 to 2,340 s each on 4 vCPUs (AMD EPYC).", "r²SCAN relaxation of the glass in our DFT code, 6 runs (98 atoms): 238 to 460 s each on 16 vCPUs (AMD EPYC, Intel Xeon).", "levels of the glass in our DFT code, once with HSE06 and twice with dielectric-dependent PBE0, 6 runs (98 atoms): 352 to 919 s each on 16 vCPUs (AMD EPYC, Intel Xeon).", "melt and quench of the insulator on the channel with PET-MAD, 10 runs (227 atoms): 601 to 1,592 s each on 16 vCPUs (AMD EPYC, Intel Xeon).", "r²SCAN relaxation of the stack in our DFT code, 10 runs (227 atoms): 110 to 354 s each on 16 vCPUs (AMD EPYC, Intel Xeon)."]}